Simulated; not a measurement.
{"formula": "CsRb3Ag2Bi2", "space_group": "Pm", "property": "electric field gradients and quadrupole couplings", "method": {"name": "r²SCAN+rVV10", "program": "dft", "known_error": "In our tests on 74 crystals, 83 quadrupole couplings of various elements lay typically 10% from the measured ones, and within 25% four times in five, though small ones can be far off."}, "notes": ["The gradients are for atoms at rest. Vzz is the tensor's principal value of largest size. A coupling is the size of eQVzz/h, for the isotope's tabulated quadrupole moment Q (Stone, IAEA, INDC(NDS)-0833, 2021, and for Bi arXiv:2503.19488). A site's number counts its element's sites in the structure's order. The gradients are calculated with harder PAW data than usual, which can change the gradients at elements other than Bi by about a tenth.", "Spin–orbit coupling is left out, which can move the gradients at and beside Bi. In our tests it moved some heavy elements' by next to nothing, and Bi's in Bi₂Se₃ by over half.", "The remaining notes are on the crystal's structure and ground state.", "The gap in r²SCAN+rVV10 is typically 20 to 30% too narrow, by our tests.", "With spin–orbit coupling a gap in r²SCAN+rVV10 is usually too narrow, so it needn't be nearer the real one than the gap without."], "caution": "Some of these results are doubtful; see the notes after them.", "structure": {"cell": {"a": 6.792, "b": 6.621, "c": 7.305, "beta": 105.73}, "sites": [["Cs", "1a", 0, 0, 0], ["Rb", "1a", 0.3535, 0, 0.6723], ["Rb", "1b", 0.0645, 0.5, 0.3381], ["Rb", "1b", 0.7165, 0.5, 0.6692], ["Ag", "2c", 0.5384, 0.2504, 0.1713], ["Bi", "1a", 0.7851, 0, 0.442], ["Bi", "1b", 0.2859, 0.5, 0.9043]], "relaxed_in": "r²SCAN+rVV10", "starting_structure": "a calculated one from the Open Quantum Materials Database"}, "values": {"sites": {"Cs": {"Vzz_1e21_V_per_m2": -5.49, "asymmetry": 0.1, "isotope": "133Cs", "quadrupole_coupling_size_MHz": 0.455, "highest_NQR_line_MHz": 0.097}, "Rb1": {"Vzz_1e21_V_per_m2": 1.47, "asymmetry": 0.85, "isotope": "87Rb", "quadrupole_coupling_size_MHz": 4.74, "highest_NQR_line_MHz": 2.64}, "Rb2": {"Vzz_1e21_V_per_m2": -2.56, "asymmetry": 0.16, "isotope": "87Rb", "quadrupole_coupling_size_MHz": 8.25, "highest_NQR_line_MHz": 4.14}, "Rb3": {"Vzz_1e21_V_per_m2": -1.44, "asymmetry": 0.95, "isotope": "87Rb", "quadrupole_coupling_size_MHz": 4.65, "highest_NQR_line_MHz": 2.65}, "Ag": {"Vzz_1e21_V_per_m2": -18.4, "asymmetry": 0.05}, "Bi1": {"Vzz_1e21_V_per_m2": -28.0, "asymmetry": 0.53, "Vzz_axis": "at 83° to its shortest bond (to Ag)", "isotope": "209Bi", "quadrupole_coupling_size_MHz": 285, "highest_NQR_line_MHz": 46.5}, "Bi2": {"Vzz_1e21_V_per_m2": 22.7, "asymmetry": 0.75, "Vzz_axis": "at 37° to its shortest bond (to Ag)", "isotope": "209Bi", "quadrupole_coupling_size_MHz": 232, "highest_NQR_line_MHz": 36.8}}}, "ground_state": {"method": "r²SCAN+rVV10", "program": "dft", "energy_above_hull_meV_per_atom": 4, "magnetic_order": "none"}, "notes_on_the_results": {"notes": ["By Löwdin's projections, Bi1's p orbital along the axis of Vzz holds 1.54 electrons, and the two across it 1.40 each on average; Bi2's p orbital along the axis of Vzz holds 1.38 electrons, and the two across it 1.48 each on average. These counts move charge from anions to cations, so they compare only between sites with like neighbours, and to about 0.03 electron. In our tests an imbalance of under 0.2 electron followed the gradient poorly.", "Where the asymmetry is near 1, Vzz's sign and axis say little."]}, "run_times": {"this_property": ["r²SCAN+rVV10 single point with electric field gradients (8 atoms, 120 k-points, 800 eV cutoff): 2.9 min on 4 vCPUs (Intel Xeon).", "r²SCAN+rVV10 single point (8 atoms, 120 k-points): 77 s on 4 vCPUs (Intel Xeon).", "Together these used 17 vCPU-minutes."]}}